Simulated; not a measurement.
{"subject": "GaN with Ti on 6.25% of the Ga sites (2.7×10²¹ cm⁻³)", "series": ["Dopants on 6.25% of the Ga sites of GaN (2.7×10²¹ cm⁻³)", "Ti on Ga in GaN"], "host": {"name": "GaN", "space_group": "P6_3mc", "conventional_vectors_ang": {"a": [1.592, 2.757, 0.0], "b": [1.592, -2.757, 0.0], "c": [0.0, 0.0, -5.184]}, "about": "Its lattice was relaxed beforehand in our DFT code, with r²SCAN.", "conduction_edge_at": "Γ", "valence_edge_at": "Γ"}, "cell": {"about": "One neutral dopant in a periodic cell with the undoped lattice, so the dopants form an ordered array, all of them substitutional, with no pairs, clusters or compensating defects. It doesn't show whether so much can be dissolved, or how much of it would be active in a real sample. In particular, one neutral dopant can't form a negative DX centre by taking another's electron.", "formula": "Ga15N16Ti", "nearest_dopants_apart_ang": 6.4, "vectors_ang": [[3.184, -5.515, 0.0], [-3.184, -5.515, 0.0], [0.0, 0.0, -10.369]]}, "structure": {"method": "r²SCAN in VASP 6.6.1 (our patched build), on a k-mesh of 4×4×4, shifted off Γ, with our own optimiser. PBEsol first relaxed 6 starts with no symmetry in a cell of 72 atoms: the dopant on its site, with its neighbours moved out or in, with a bond broken in either of two ways, and shaken. r²SCAN then relaxed the lowest few there, each with the symmetry that it nearly had, and the best once more with no symmetry and a bond stretched. The lowest, and up to three others that might be lower at this concentration, were then relaxed in this cell. A form with less symmetry is taken only if it's lower by about 0.03 eV. In r²SCAN, a dopant whose valence differs from the replaced atom's began with a moment, and unless one is given lost it, or was lower without it. A hybrid's own relaxation, which wasn't run, might trap a carrier that this leaves free. On a k-mesh of 6×6×6, shifted off Γ, the best form's forces were large, so it was relaxed again there. The other forms' energies are from before that, on the first mesh.", "site": "Ga site, beside 4 N", "point_group": "m", "keeps_the_site's_symmetry": false, "dopant's_move_ang": 0.05, "bonds_ang": ["N 1.959", "N 1.981", "N 1.981", "N 2.018"], "moment_bohr_magnetons": 0.86, "the_replaced_atom's_bonds_ang": ["N 1.946", "N 1.946", "N 1.946", "N 1.954"], "atoms_near_the_dopant_ang": ["Ti 0.000 0.000 0.000", "N 1.615 -0.932 -0.603", "N -0.025 1.881 -0.621", "N -1.641 -0.919 -0.621", "N 0.005 -0.003 2.018", "Ga 1.587 -0.917 -2.563", "Ga -0.014 1.861 -2.569", "Ga -1.618 -0.919 -2.569", "N -0.014 0.008 -3.173", "Ga 1.577 -2.754 0.055", "Ga 3.174 0.011 0.055"], "other_forms": [{"energy_over_it_eV": 0.05, "site": "Ga site, beside 4 N", "point_group": "3m", "keeps_the_site's_symmetry": true, "dopant's_move_ang": 0.03, "bonds_ang": ["N 1.974", "N 1.974", "N 1.974", "N 2.011"], "moment_bohr_magnetons": 0.9}], "notes": ["Another site or form lies close, and the other methods might prefer it."]}, "lattice_strain": {"method": "r²SCAN in VASP 6.6.1 (our patched build): the doped cell's stress, less the undoped cell's and corrected for the plane waves' cutoff and the forces left on its atoms, over the host's stiffness. This is the strain that would free the cell, to first order, averaged over the dopant's orientations. It includes the free carriers' own effect. The bands below are at the undoped lattice, and the gap's further change is the undoped host's under this strain, in r²SCAN.", "known_error": "Against measured lattices, for 17 dopants in Si, Ge, diamond, GaAs, GaSb and two oxides, the median error in the strain over the dopants' density was 0.25 Å³, or 9%, with every sign right, which passed our check. In those oxides, Nb's in SrTiO₃ was 1% too large, and Sn's in In₂O₃ 37% too small. It has no layered host. ", "mean_linear_strain_percent": 0.352, "by_axis_percent": {"across c": 0.421, "along c": 0.213}, "linear_strain_over_the_dopants'_density_ang3": 1.28, "gap's_further_change_eV": -0.065}, "bands": {"method": "Each method is a self-consistent run in VASP 6.6.1 (our patched build) on the structure above, with a Gaussian smearing of 0.08 eV and no spin–orbit coupling. Our own script unfolds its orbitals by projecting them on the host's Bloch states. A doped cell's band edge is where most of the weight of the host's edge state has gone, so the dopant's own states may lie in the gap beyond it. Where the dopant splits degenerate states, an edge or valley is the mean of those that fold onto one k-point of the cell. Changes are from the same cell with no dopant, and an edge's own shift is against the mean potential at the cores of the host's atoms beyond the dopant's neighbours. A share on an atom is that of the weight within all the atoms' spheres. Carriers count as free where over half of their orbital (or 35%, if that gives a whole number of them) lies on the host's few states nearest the edge, or nearly all on its nearest dozen, and the edge itself holds some. Two filled orbitals that share one such state evenly count as one. The plane waves reach 430 eV, with the PAW files Ga_d_GW, N_GW and Ti_sv. The undoped host's Fermi surface for that many carriers comes from fine k-meshes of its primitive cell, in the same method, at 0 K, and gives the rigid bands' values. The unfolded band's shift and slope at one pair of k-points then give the values with the dopant, and those with the same carriers in a uniform background in its place. Those points lie away from the array's Bragg planes, on HSE06's surface for the nearest of 0.5, 1, 2 or 3 carriers in the cell. An ordered array also slows an orbital just by mixing in the host's states that it folds nearby, as a random alloy wouldn't. So the slope is divided by that which the same mixture of up to 14 of the nearest would have in the rigid bands. The Fermi level and the edges keep the array's repulsion between those states, except among nearly level ones, whose mean is taken. The optical mass is ne²/ε₀ωp², with ωp unscreened, so a measured plasma edge lies lower by about √ε∞. It has no enhancement by phonons. None of these functionals has the carriers' dynamical screening, which narrows a real doped crystal's gap, and only the hybrid has part of their exchange. The absorption edge is the lowest vertical transition that the carriers don't block, whether or not it's allowed, with no excitons or band tails. The band that holds no carriers is taken to shift as its edge does. The array folds host states near the conduction edge onto each other, and the dopant's self-consistent potential mixes them. The scattering potential is the root-mean-square matrix element between those that first become nearly level, about 1.21 eV from the edge and 0.61 Å⁻¹ apart, times the cell's volume. Where a second band is nearly level at the same wavevector, the mean includes the element with it too, which may be zero by symmetry. In the Born approximation the rate of scattering between them goes as its square. It isn't a mobility, and says nothing of scattering between other states. It's left out where the dopant mixes them strongly with further levels. Levels are from the doped cell's valence edge, and their ranges are over the k-points that were run. The dopant's own are the states with over a quarter of their weight on it, within the energies that were looked at.", "known_error": "The masses missed our check against measured plasma energies: for 10 pairs of host and dopant, HSE06's median error was 32%, and the meta-GGAs' 19 to 34%. In HSE06, Mo in In₂O₃ got no mass, and counts as a miss. P in Ge was within 1%, Sn in In₂O₃ about 10% too light, C in GaAs 45% too heavy, and Nb in SrTiO₃ 65% too light. Two labs' masses for Al in ZnO themselves differ by a factor of 1.8. The rise of the absorption edge, or of the Fermi level over the valence edge, missed our check: for 10 donors in oxides and GaN, HSE06's was always above the measured one, by a median of 0.24 eV, or 82%, and the meta-GGAs' by 0.23 to 0.29 eV. It had the right order in 39 of the 41 pairs of one lab's samples that differ by over 0.05 eV. The gap's narrowing by carriers missed our check: for Si in β-Ga₂O₃ and Zn in GaAs, HSE06 gave only about 12% of that inferred from measurements, and the meta-GGAs about 5%. Which of a dopant's carriers are bound, and its own levels, weren't checked against measurements, and one dopant in a cell can't be a mixture of charge states. Mo on 6.25% of In₂O₃'s In sites has no free electrons here in HSE06, though measured Mo-doped films have 2 to 5×10²⁰ cm⁻³. In our tests on F in ZnO and Al in Si, a cutoff of 620 eV with finer grids moved the meta-GGAs' change of gap, Fermi level and mass by at most 1%. For Al in 54 atoms of Si, a finer k-mesh moved HSE06's by 3%, 1% and under 1%. The array's shape matters. For 147 dopants in two shapes of cell, scaled to one concentration, r²SCAN's change of gap differed by a median of 0.012 eV (28% of it), and for one in ten by over 0.04 eV, or more than its own size. Between two shapes of cell, for 120 donors and acceptors in r²SCAN, the dopant's effect on the Fermi level differed by a median of 0.006 eV (2% of its depth), and for one in ten by over 0.04 eV (9%). Its effect on the mass differed by under 4% of the mass for nine in ten. ", "HSE06, a screened hybrid": {"k_mesh": "3×3×3, through Γ", "spin": "It was started with a moment, and the array's moments are all parallel. An edge's level is the two spins' mean.", "outcome": "It gives no free carriers.", "moment_bohr_magnetons": {"cell": 1.0, "in_the_dopant's_sphere": 0.85, "in_its_neighbours'": -0.03}, "undoped_gap_eV": 3.199, "gap_change_eV": 0.216, "conduction_edge": {"shift_eV": 0.102, "weight_kept_percent": 96, "on_the_dopant_percent": 0.6, "minority_spin_over_majority_eV": 0.014}, "valence_edge": {"shift_eV": -0.114, "weight_kept_percent": 88, "on_the_dopant_percent": 0.9, "minority_spin_over_majority_eV": 0.007}, "gap_between_the_cell's_filled_and_empty_bands_at_the_k_points_run_eV": 0.567, "scattering_potential_for_electrons_eV_ang3": 29.0, "impurity_bands_in_the_gap": [{"spin": "majority", "mean_eV": 2.7, "range_eV": [2.56, 2.84], "filled_percent": 100, "on_the_dopant_percent": 82, "on_its_neighbours_percent": 7, "can_hold_electrons": 1}], "dopant's_own_levels": [{"shell": "d", "lies": "in the gap", "spin": "majority", "mean_eV": 2.7, "range_eV": [2.56, 2.84], "filled_percent": 100, "on_the_dopant_percent": 82}, {"shell": "d", "lies": "in the conduction band", "spin": "majority", "mean_eV": 5.5, "range_eV": [4.9, 6.21], "filled_percent": 0, "on_the_dopant_percent": 58}, {"shell": "d", "lies": "in the conduction band", "spin": "minority", "mean_eV": 6.08, "range_eV": [5.26, 7.37], "filled_percent": 0, "on_the_dopant_percent": 49}], "energies_looked_at_eV": [-1.2, 6.9], "notes": ["The cell's own gap is narrower than that between these edges, since other states lie between them."]}, "r²SCAN, a meta-GGA": {"k_mesh": "6×6×6, shifted off Γ", "spin": "It was started with a moment, and the array's moments are all parallel. An edge's level is the two spins' mean.", "outcome": "States that aren't host-like lie at the Fermi level and pin it, so each dopant gives about 0.1 free electrons to the host's conduction band, or 2.7×10²⁰ cm⁻³. That is our estimate of what the band holds once it has one Fermi level with those states, whose own levels are held fixed. The run's coarse k-mesh counts 0.14. It's more sensitive still to the dopant's bonds, which are r²SCAN's in every method. ", "moment_bohr_magnetons": {"cell": 0.86, "in_the_dopant's_sphere": 0.71, "in_its_neighbours'": -0.04}, "undoped_gap_eV": 2.327, "gap_change_eV": 0.198, "conduction_edge": {"shift_eV": 0.091, "weight_kept_percent": 96, "on_the_dopant_percent": 0.7, "minority_spin_over_majority_eV": 0.015}, "valence_edge": {"shift_eV": -0.107, "weight_kept_percent": 86, "on_the_dopant_percent": 0.7, "minority_spin_over_majority_eV": 0.005}, "free_electrons": {"with_the_dopant": {"fermi_level_above_the_conduction_edge_eV": 0.644, "fermi_level_above_the_valence_edge_eV": 3.168, "absorption_edge's_rise_eV": 0.907}, "undoped_with_rigid_bands": {"fermi_level_above_the_conduction_edge_eV": 0.644, "absorption_edge's_rise_eV": 0.713, "optical_mass_in_electron_masses": 0.301, "optical_mass_by_axis": {"across c": 0.313, "along c": 0.279}, "unscreened_plasma_energy_eV": 1.12, "states_at_the_fermi_level_per_eV_cm3": 8e+20}, "rigid_bands'_change_with_spin_orbit_coupling": {"fermi_level's_depth_eV": 0.0, "optical_mass_percent": 0}}, "scattering_potential_for_electrons_eV_ang3": 33.0, "dopant's_own_levels": [{"shell": "d", "lies": "in the conduction band", "spin": "majority", "mean_eV": 3.31, "range_eV": [2.93, 3.79], "filled_percent": 46, "on_the_dopant_percent": 82}, {"shell": "d", "lies": "in the conduction band", "spin": "minority", "mean_eV": 4.1, "range_eV": [3.88, 4.25], "filled_percent": 0, "on_the_dopant_percent": 76}, {"shell": "d", "lies": "in the conduction band", "spin": "majority", "mean_eV": 4.54, "range_eV": [4.04, 5.19], "filled_percent": 0, "on_the_dopant_percent": 56}, {"shell": "d", "lies": "in the conduction band", "spin": "minority", "mean_eV": 4.77, "range_eV": [3.96, 6.44], "filled_percent": 0, "on_the_dopant_percent": 58}], "energies_looked_at_eV": [-1.2, 6.0], "notes": ["We couldn't follow the unfolded band at the sampled k-points, where the dopant mixes strongly with it or another band crosses it, so it's given no mass, and its Fermi level takes the host's band as rigid beyond the edge."]}, "TASK, a meta-GGA made for band gaps": {"k_mesh": "6×6×6, shifted off Γ", "spin": "It was started with a moment, and the array's moments are all parallel. An edge's level is the two spins' mean.", "outcome": "States that aren't host-like lie at the Fermi level and pin it, so each dopant gives about 0.06 free electrons to the host's conduction band, or 1.6×10²⁰ cm⁻³. That is our estimate of what the band holds once it has one Fermi level with those states, whose own levels are held fixed. The run's coarse k-mesh counts 0.06. It's more sensitive still to the dopant's bonds, which are r²SCAN's in every method. ", "moment_bohr_magnetons": {"cell": 0.95, "in_the_dopant's_sphere": 0.81, "in_its_neighbours'": -0.08}, "undoped_gap_eV": 2.987, "gap_change_eV": 0.211, "conduction_edge": {"shift_eV": 0.098, "weight_kept_percent": 96, "on_the_dopant_percent": 0.8, "minority_spin_over_majority_eV": 0.032}, "valence_edge": {"shift_eV": -0.113, "weight_kept_percent": 87, "on_the_dopant_percent": 0.7, "minority_spin_over_majority_eV": 0.005}, "free_electrons": {"with_the_dopant": {"fermi_level_above_the_conduction_edge_eV": 0.462, "fermi_level_above_the_valence_edge_eV": 3.659, "absorption_edge's_rise_eV": 0.717}, "undoped_with_rigid_bands": {"fermi_level_above_the_conduction_edge_eV": 0.462, "absorption_edge's_rise_eV": 0.512, "optical_mass_in_electron_masses": 0.275, "optical_mass_by_axis": {"across c": 0.287, "along c": 0.254}, "unscreened_plasma_energy_eV": 0.909, "states_at_the_fermi_level_per_eV_cm3": 6.2e+20}}, "scattering_potential_for_electrons_eV_ang3": 37.0, "dopant's_own_levels": [{"shell": "d", "lies": "in the conduction band", "spin": "majority", "mean_eV": 3.5, "range_eV": [3.38, 3.74], "filled_percent": 94, "on_the_dopant_percent": 83}, {"shell": "d", "lies": "in the conduction band", "spin": "majority", "mean_eV": 4.15, "range_eV": [3.88, 4.32], "filled_percent": 0, "on_the_dopant_percent": 82}, {"shell": "d", "lies": "in the conduction band", "spin": "majority", "mean_eV": 5.15, "range_eV": [4.61, 5.66], "filled_percent": 0, "on_the_dopant_percent": 62}, {"shell": "d", "lies": "in the conduction band", "spin": "minority", "mean_eV": 5.49, "range_eV": [4.64, 7.04], "filled_percent": 0, "on_the_dopant_percent": 61}], "energies_looked_at_eV": [-1.2, 6.7], "notes": ["We couldn't follow the unfolded band at the sampled k-points, where the dopant mixes strongly with it or another band crosses it, so it's given no mass, and its Fermi level takes the host's band as rigid beyond the edge."]}, "LAK, a meta-GGA made for gaps and bonding": {"k_mesh": "6×6×6, shifted off Γ", "spin": "It was started with a moment, and the array's moments are all parallel. An edge's level is the two spins' mean.", "outcome": "States that aren't host-like lie at the Fermi level and pin it, so each dopant gives about 0.06 free electrons to the host's conduction band, or 1.6×10²⁰ cm⁻³. That is our estimate of what the band holds once it has one Fermi level with those states, whose own levels are held fixed. The run's coarse k-mesh counts 0.06. It's more sensitive still to the dopant's bonds, which are r²SCAN's in every method. ", "moment_bohr_magnetons": {"cell": 0.95, "in_the_dopant's_sphere": 0.79, "in_its_neighbours'": -0.04}, "undoped_gap_eV": 2.704, "gap_change_eV": 0.207, "conduction_edge": {"shift_eV": 0.1, "weight_kept_percent": 96, "on_the_dopant_percent": 0.8, "minority_spin_over_majority_eV": 0.019}, "valence_edge": {"shift_eV": -0.108, "weight_kept_percent": 87, "on_the_dopant_percent": 0.8, "minority_spin_over_majority_eV": 0.005}, "free_electrons": {"with_the_dopant": {"fermi_level_above_the_conduction_edge_eV": 0.459, "fermi_level_above_the_valence_edge_eV": 3.371, "absorption_edge's_rise_eV": 0.711}, "undoped_with_rigid_bands": {"fermi_level_above_the_conduction_edge_eV": 0.459, "absorption_edge's_rise_eV": 0.507, "optical_mass_in_electron_masses": 0.279, "optical_mass_by_axis": {"across c": 0.29, "along c": 0.26}, "unscreened_plasma_energy_eV": 0.902, "states_at_the_fermi_level_per_eV_cm3": 6.3e+20}}, "scattering_potential_for_electrons_eV_ang3": 32.0, "dopant's_own_levels": [{"shell": "d", "lies": "in the conduction band", "spin": "majority", "mean_eV": 3.21, "range_eV": [3.1, 3.43], "filled_percent": 95, "on_the_dopant_percent": 84}, {"shell": "d", "lies": "in the conduction band", "spin": "majority", "mean_eV": 4.65, "range_eV": [3.8, 5.97], "filled_percent": 0, "on_the_dopant_percent": 65}, {"shell": "d", "lies": "in the conduction band", "spin": "minority", "mean_eV": 5.14, "range_eV": [4.33, 6.89], "filled_percent": 0, "on_the_dopant_percent": 60}], "energies_looked_at_eV": [-1.2, 6.4], "notes": ["We couldn't follow the unfolded band at the sampled k-points, where the dopant mixes strongly with it or another band crosses it, so it's given no mass, and its Fermi level takes the host's band as rigid beyond the edge."]}, "agreement": "The methods disagree on the number of free carriers. At the undoped lattice the gap widens in HSE06, r²SCAN, TASK and LAK."}, "run_times": ["PBEsol relaxation of a doped cell in VASP, 6 runs (72 atoms): 309 to 546 s each on 16 vCPUs (AMD EPYC).", "r²SCAN relaxation of a doped cell in VASP, 7 runs (32 to 72 atoms): 772 to 5,753 s each on 32 vCPUs (AMD EPYC, Intel Xeon).", "r²SCAN relaxation of a doped cell in VASP (32 atoms): 978 s on 16 vCPUs (AMD EPYC).", "r²SCAN stress of the doped cell in VASP, 2 runs (32 atoms): 1,866 to 1,936 s each on 32 vCPUs (AMD EPYC).", "r²SCAN stress of the undoped cell in VASP (32 atoms): 796 s on 16 vCPUs (AMD EPYC).", "r²SCAN bands of the doped cell in VASP (32 atoms): 1,109 s on 32 vCPUs (AMD EPYC).", "r²SCAN bands of the undoped cell in VASP (32 atoms): 306 s on 16 vCPUs (AMD EPYC).", "TASK bands of the doped cell in VASP (32 atoms): 1,003 s on 32 vCPUs (Intel Xeon).", "TASK bands of the undoped cell in VASP (32 atoms): 553 s on 16 vCPUs (AMD EPYC).", "LAK bands of the doped cell in VASP (32 atoms): 985 s on 32 vCPUs (AMD EPYC).", "LAK bands of the undoped cell in VASP (32 atoms): 384 s on 16 vCPUs (AMD EPYC).", "HSE06 bands of the doped cell in VASP (32 atoms): 9,464 s on 32 vCPUs (AMD EPYC).", "HSE06 bands of the undoped cell in VASP (32 atoms): 2,737 s on 32 vCPUs (AMD EPYC)."]}